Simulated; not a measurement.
{"formula": "Tl3USe4", "space_group": "P2/c", "property": "magnetic ground state among collinear orders", "method": {"name": "r²SCAN+rVV10", "program": "dft", "known_error": "On compounds of Ce, Yb and the actinides in our tests, it told rightly whether a magnet has a net moment or is an antiferromagnet in 29 of 41, and gave moments to 30 of 43 that have no magnetic order. Its competing phases and elements may have used any of our builds. Put on one zero, their energies agreed within 0.13 meV per atom in nine of ten, but about one magnetic run in fifty ended in another state."}, "notes": ["The moments are spins alone, and a site's is that within a sphere whose radius is about 0.4 of its atom's shortest bond.", "A label such as Se1 counts that element's sites, in the structure's order.", "The values with spin–orbit coupling rest on a further run, with no atom moved and the spins started along c. All the others leave it out. A small change in an actinide's spin doesn't show that the coupling matters little.", "A partly filled 5f shell has several states in r²SCAN, and a calculation can end in one that is up to 0.1 eV per atom above the lowest, with another gap and another ranking of the magnetic orders.", "The moments on uranium are the spins alone, without the orbital moment, which opposes the spin and is usually as large or larger. The real moments on uranium, and their order, may be quite different, or they may vanish.", "r²SCAN puts the filled 5f levels of uranium too high and the empty ones too low, so the real gap may be much wider than r²SCAN's.", "With spin–orbit coupling a gap in r²SCAN+rVV10 is usually too narrow, so it needn't be nearer the real one than the gap without."], "caution": "Some of these results are doubtful; see the notes after them.", "values": {"magnetic_order": "antiferromagnetic", "kind_of_order_is_decided_in_this_method": true, "net_moment_μB_per_formula_unit": 0.0, "site_moments_μB": {"U": [1.41, -1.41], "Se1": [0.06, -0.06]}, "with_spin_orbit": {"sizes_of_spin_moments_μB": {"U": 1.26}}, "without_it_on_the_same_k_points": {"sizes_of_spin_moments_μB": {"U": 1.41}}, "list_of_orders": [{"order": "the ground state's order (spins opposed in all of the U–U pairs at 4.24 Å, all at 7.78 Å and none at 7.84 Å)", "energy_meV_per_magnetic_atom": -20}, {"order": "spins opposed in all of the U–U pairs at 4.24 Å, none at 7.78 Å and none at 7.84 Å", "energy_meV_per_magnetic_atom": -19.2}, {"order": "spins opposed in all of the U–U pairs at 4.24 Å, all at 7.78 Å and all at 7.84 Å", "energy_meV_per_magnetic_atom": -17.5}, {"order": "spins opposed in all of the U–U pairs at 4.24 Å, none at 7.78 Å and all at 7.84 Å", "energy_meV_per_magnetic_atom": -16.9}, {"order": "parallel spins", "energy_meV_per_magnetic_atom": 0}]}, "structure": {"cell": {"a": 7.898, "b": 8.936, "c": 7.372, "beta": 109.03}, "sites": [["Tl", "2e", 0, 0.1006, 0.25], ["Tl", "2e", 0, 0.6189, 0.25], ["Tl", "2f", 0.5, 0.8915, 0.25], ["U", "2f", 0.5, 0.3832, 0.25], ["Se", "4g", 0.2781, 0.172, 0.0404], ["Se", "4g", 0.2989, 0.3937, 0.503]], "relaxed_in": "r²SCAN+rVV10", "starting_structure": "a calculated one from the Alexandria database"}, "ground_state": {"method": "r²SCAN+rVV10", "program": "dft", "energy_above_hull_meV_per_atom": 10}, "notes_on_the_results": {"notes": ["By their coarse meshes of k-points, the list's energies can be several meV off.", "Spins are opposed in all of the U–U pairs at 4.24 Å. The spins form alternating (1 0 −2) layers, 3.6 Å apart.", "This is the lowest state found from ten collinear starts. The list's distances and energies, per U, are from rougher runs with fewer k-points, on the structure relaxed from parallel spins. With the two compared states relaxed and with the full k-points, this state lies 19.9 meV per U below parallel spins. The list leaves out further states, from −9.7 up.", "The ground state's band edges weren't searched for again with spin–orbit coupling, so its gap with that may be too wide."]}}